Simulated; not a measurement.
{"formula": "NpN", "space_group": "Fm-3m", "property": "plasma frequency and Fermi velocity", "method": {"name": "r²SCAN", "program": "The DFT code and BoltzTraP2 26.3.1", "known_error": "In our tests on 28 metals, its plasma frequencies missed the measured ones by 13% in the median and were mostly too high, most of all in the magnets Fe and FeSn, at 1.7 and 2.6 times the measured."}, "notes": ["BoltzTraP2 interpolated the bands from 1150 irreducible k-points. The sums over the Fermi surface are at 300 K, without spin–orbit coupling. The plasma frequency is Drude's, unscreened. All electrons are taken to have one mean free path λ, which isn't calculated. Correlations that make electrons heavier are left out.", "In reality an actinide's 5f bands are much changed by spin–orbit coupling and by correlation, which are left out, so these figures are only a rough guide wherever those bands reach the Fermi level.", "These are the figures of the magnetic order that is given, and can change much with that order.", "The remaining notes are on the crystal's structure and ground state.", "A partly filled 5f shell has several states in r²SCAN, and a calculation can end in one that is up to 0.1 eV per atom above the lowest, with another gap and another ranking of the magnetic orders. In our tests, r²SCAN's volumes for metals with moments on uranium, plutonium or americium ran from 6% too small to 15% too large.", "The ground state's moments on neptunium are the spins alone, without the orbital moments that spin–orbit coupling brings. The real moments on neptunium, and their order, may be quite different, and in many such metals they vanish.", "Spin–orbit coupling, which is left out, splits the 5f bands of neptunium, and DFT can miss strong correlation in them, so the real states at the Fermi level may be quite different.", "r²SCAN can give a metal moments that are too large, or that the real one lacks, and can choose the wrong order."], "caution": "The crystal's structure or ground state is in some doubt; see the notes after the results.", "values": {"plasma_frequency_eV": 3.4, "rms_fermi_velocity_1e5_m_per_s": 3.31, "resistivity_times_mean_free_path_1e-16_ohm_m2": 17.4, "spin_polarisation_of_current_percent": -39}, "structure": {"cell": {"a": 4.988}, "sites": [["Np", "4a", 0, 0, 0], ["N", "4b", 0.5, 0.5, 0.5]], "relaxed_in": "r²SCAN", "starting_structure": "a calculated one from the Materials Project"}, "ground_state": {"method": "r²SCAN", "program": "dft", "energy_above_hull_meV_per_atom": null, "magnetic_order": "ferromagnetic"}, "notes_on_the_results": {"notes": ["The mean plasma frequency is 1.87 eV for the majority spin and 2.84 eV for the minority spin, which add in squares. In these sums the two spins have 0.50 and 0.13 states per eV and atom, with root-mean-square velocities of 2.04 and 6.11 × 10⁵ m/s. With one relaxation time, the current's spin polarisation is 39%, in favour of the minority spin.", "The remaining notes are on the crystal's structure and ground state.", "An order of the f orbitals strains the crystal by up to 1.6%, which is averaged out in the structure that is given.", "The f electrons can settle in several states here, and a plain start needn't reach the lowest. So after a first relaxation and search of the magnetic orders, the DFT code searched for it, on coarse settings and with no symmetry imposed. The r²SCAN structure and order were then found again, starting from that search's orbitals, which may have less symmetry than the structure that is given. A lower state may still exist, as in a larger cell. The crystal isn't compared with competing phases, since their orbitals weren't searched in that way. The ground state wasn't run with spin–orbit coupling, since such a run can't be started from chosen orbitals here."]}, "run_times": {"this_property": ["r²SCAN single point with band energies, 3 runs (2 atoms, 20×20×20 k-mesh, spin-polarised): from 9.4 min (bands at 1,150 k-points) to 11 min (bands at 320 k-points) on 4 vCPUs (Intel Xeon), summing to 32 min.", "BoltzTraP2, band interpolation and Boltzmann transport, 2 runs (12 atoms, 5 bands): 28 s (371 irreducible k-points) and 30 s (1,150 irreducible k-points) on 4 vCPUs (AMD EPYC).", "Together these used 2.2 vCPU-hours."]}}